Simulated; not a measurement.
{"formula": "MnPaAsO6", "space_group": "P-31c", "property": "refractive index and optical absorption", "method": {"name": "r²SCAN+U by independent particles, moved to HSE06's gap, without excitons, local fields, phonons or spin–orbit coupling", "program": "dft", "known_error": "We have no test on magnets, and in our tests on 54 other crystals with direct gaps over 1.2 eV, it missed the refractive index measured below the gap by 3% on average."}, "notes": ["In a magnet one shift for all transitions is crude, and those within an ion's own shell, which colour many such crystals, are missing. If p, d or f levels of Pa form a band edge, spin–orbit coupling mixes them, which can brighten a weak or forbidden transition, though not one that parity forbids. r²SCAN+U misplaces the f levels of Pa, so the transitions from or to them are unreliable.", "Spin–orbit coupling, which is left out, narrows the band gap by an estimated 0.08 eV, and may move the onsets by as much.", "The onsets share the error of HSE06's gap. We have no test on such salts of divalent manganese, and in our tests on ten ionic halides without moments, to which it gave 4 to 6 eV, HSE06 was 1.1 to 2.6 eV narrower than the measured band gap.", "The remaining notes are on the crystal's structure and ground state.", "Few compounds of Pa have been made, so a missing competing phase is likelier than usual.", "In our tests on oxides of divalent Mn or Ni, the gap in r²SCAN with a U was mostly too narrow, by up to 1.8 eV.", "r²SCAN+U can choose the wrong magnetic order, or give one to a crystal that really has none."], "values": {"refractive_index_at_long_wavelengths": 2.04, "electronic_permittivity": 4.16, "refractive_index_at_589_nm": 2.09, "refractive_index_at_589_nm_by_polarisation": {"across c": 2.15, "along c": 1.97}, "birefringence_at_long_wavelengths": 0.162, "birefringence_at_589_nm": 0.174, "abbe_number": 29, "onset_of_direct_absorption_at_1_per_μm_eV": 4.07, "onset_above_band_gap_eV": 0.01, "onset_of_direct_absorption_at_10_per_μm_eV": 4.21, "direct_absorption_at_589_nm_per_μm": 0, "efficiency_of_an_ideal_solar_cell_0.5_μm_thick_by_direct_absorption_percent": 0.0}, "structure": {"cell": {"a": 5.351, "c": 8.886}, "sites": [["Mn", "2b", 0, 0, 0], ["Pa", "2c", "1/3", "2/3", 0.25], ["As", "2d", "2/3", "1/3", 0.25], ["O", "12i", 0.0484, 0.3779, 0.6343]], "relaxed_in": "r²SCAN+U (U = 1.7 eV on Mn)", "starting_structure": "a calculated one from the Alexandria database"}, "ground_state": {"method": "r²SCAN+U", "program": "dft", "energy_above_hull_meV_per_atom": 198, "magnetic_order": "antiferromagnetic"}, "notes_on_the_results": {"notes": ["Every transition is moved up by 1.16 eV, which makes the least direct gap 4.07 eV, as in HSE06. That is also its band gap.", "The transition across r²SCAN+U's least direct gap, at L, is weak: its Kane energy 2|p|²/m is 0.12 eV, as a mean over polarisations (0.14 across c and 0.08 along c). That is summed over the 3 transitions within about 0.03 eV of the lowest. No transition at that point up to 3.0 eV higher has a mean Kane energy of 1 eV.", "The polarisations' onsets lie close together: their spread, from where one reaches 1 per μm to where all do, is 0.02 eV.", "Up to 11 eV, the mean ε₂, smoothed by 0.1 eV, has peaks of 1.3 at 4.3 eV, 3.8 at 7.4 eV, 3.5 at 9.0 eV and 4.8 at 10.4 eV."]}, "run_times": {"this_property": ["HSE06 single point with band energies (18 atoms, 48 k-points, bands at 2 k-points, spin-polarised): 99 s on 16 vCPUs (AMD EPYC).", "r²SCAN+U single point with independent-particle optics, 2 runs (18 atoms, 245 k-points, spin-polarised): 23 s (1 k-point for the optics, 62 empty bands) and 10 min (84 empty bands, k·p interpolation between the k-points) on 16 vCPUs (Intel Xeon).", "Together these used 3.3 vCPU-hours."]}}